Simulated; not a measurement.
{"formula": "Li2BaPa2O7", "space_group": "I4/mmm", "property": "refractive index and optical absorption", "method": {"name": "r²SCAN with spin–orbit coupling, by independent particles, with the shift that would give HSE06's gap without the coupling, and without excitons, local fields or phonons", "program": "dft", "known_error": "In our tests it missed 15 measured gaps of compounds of Tl, Pb or Bi by 0.4 eV on average, mostly too low, and eight refractive indices were 4% too high."}, "notes": ["Each transition is smeared by 0.1 eV, which limits how well an onset is placed.", "r²SCAN misplaces the f levels of Pa, so the transitions from or to them are unreliable.", "The remaining notes are on the crystal's structure and ground state.", "Few compounds of Pa have been made, so a missing competing phase is likelier than usual.", "Where empty 5f levels set the gap, that in r²SCAN can be far narrower than a hybrid functional's, and we haven't tested it against measurement.", "With spin–orbit coupling a gap in r²SCAN is usually too narrow, so it needn't be nearer the real one than the gap without."], "structure": {"cell": {"a": 4.348, "c": 19.028}, "sites": [["Li", "4d", 0, 0.5, 0.25], ["Ba", "2a", 0, 0, 0], ["Pa", "4e", 0, 0, 0.3824], ["O", "2b", 0, 0, 0.5], ["O", "4e", 0, 0, 0.2743], ["O", "8g", 0, 0.5, 0.1044]], "relaxed_in": "r²SCAN", "starting_structure": "a calculated one from the Alexandria database"}, "values": {"refractive_index_at_long_wavelengths": 1.92, "electronic_permittivity": 3.69, "refractive_index_at_589_nm": 1.96, "refractive_index_at_589_nm_by_polarisation": {"across c": 1.94, "along c": 1.99}, "birefringence_at_long_wavelengths": 0.046, "birefringence_at_589_nm": 0.048, "abbe_number": 38, "onset_of_direct_absorption_at_1_per_μm_eV": 5.03, "onset_above_band_gap_eV": 0.51, "onset_of_direct_absorption_at_10_per_μm_eV": 5.85, "direct_absorption_at_589_nm_per_μm": 0, "efficiency_of_an_ideal_solar_cell_0.5_μm_thick_by_direct_absorption_percent": 0.0}, "ground_state": {"method": "r²SCAN", "program": "dft", "energy_above_hull_meV_per_atom": 56, "magnetic_order": "none"}, "notes_on_the_results": {"notes": ["Every transition is moved up by 1.51 eV, which without the coupling would make the least direct gap 5.03 eV, as in HSE06. The coupling narrows r²SCAN's least direct gap by 0.46 eV, to 3.06 eV, which the shift makes 4.57 eV. It narrows r²SCAN's band gap by 0.51 eV, and the same change turns the 5.03 eV in HSE06 into 4.51 eV.", "Direct absorption that is under 1 per μm, but can still matter in a thick piece, begins at the least direct gap of 4.57 eV.", "The polarisations' onsets lie close together: their spread, from where one reaches 1 per μm to where all do, is 0.01 eV.", "Up to 12 eV, the mean ε₂, smoothed by 0.1 eV, has peaks of 4.1 at 7.1 eV and 5.2 at 9.8 eV.", "Without the coupling, by the same functional and shift, absorption would reach 1 per μm at 5.33 eV, which is 0.30 eV above its band gap of 5.03 eV; the index at 589 nm would be 1.96; the Abbe number would be 38.2; a film's efficiency would be 0.0%."]}, "run_times": {"this_property": ["r²SCAN single point (12 atoms, 64 k-points): 9 s on 4 vCPUs (Intel Xeon).", "HSE06 single point with band energies (12 atoms, 25 k-points, bands at 4 k-points): 26 s on 16 vCPUs (AMD EPYC).", "r²SCAN+SOC single point with band energies (12 atoms, 64 k-points, with a search for the band edges over many further k-points): 12 s on 16 vCPUs (Intel Xeon).", "r²SCAN+SOC single point with independent-particle optics (12 atoms, 147 k-points, 18,375-point k-mesh for the optics, 136 empty bands): 54 min on 32 vCPUs (Intel Xeon).", "r²SCAN single point with independent-particle optics (12 atoms, 147 k-points, 18,375-point k-mesh for the optics, 110 bands): 2.8 min on 16 vCPUs (Intel Xeon).", "r²SCAN single point with independent-particle optics (12 atoms, 100 k-points, 50-point k-mesh for the optics, 110 bands, k·p interpolation between the k-points): 43 s on 4 vCPUs (AMD EPYC).", "Together these used 30 vCPU-hours."]}}